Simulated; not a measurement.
{"material": "amorphous Zr₆₉Hf₂₄Al₇ oxynitride with 50% N", "nominal_atomic_percent": {"Al": 2.72, "Hf": 9.33, "N": 30.56, "O": 30.56, "Zr": 26.83}, "how_its_cells_were_made": "The learned potential PET-MAD-S 1.6 cooled 6 melts of about 100 atoms (starting temperature 4100 to 4500 K) at 90 to 99 K/ps, with its pressure corrected to DFT's, to 45% of their starting temperature, and then to 300 K in a few ps. VASP, in r²SCAN+rVV10 without spin, then relaxed each glass's atoms and volume at 0 K. Springs kept the hot anions from pairing. So fast a quench leaves more disorder than a real glass has, and the composition may really crystallise or unmix.", "cells": 6, "density": {"method": "The volume that VASP's r²SCAN+rVV10 gave after the learned potential's quench.", "known_error": "It was 4% from the measured density (root mean square) in 45 oxide glasses and dense films.", "g_per_cm3": 6.56}, "thermal_conductivity": {"method": "Calculated by the harmonic theory of Allen and Feldman, in r²SCAN+rVV10 without spin, by our plane-wave PAW DFT code. That relaxed each cell's atoms again at its volume, to 0.003 eV/Å, and found its force constants by perturbation theory, at 500 eV and Γ. They were interpolated to 4×4×4 wavevectors, with the long-ranged forces of the Born charges. A mode's diffusivity sums its couplings to the others by the heat flux, and we gave that sum's delta function a Gaussian's standard deviation of 1.1 to 1.2 meV, which is four spacings of the lower half of the modes. The modes have Bose–Einstein statistics, and the structure is frozen at every temperature. Anharmonicity, the long free paths of sound waves, any electrons' heat and a film's interfaces are left out.", "known_error": "It usually reads low, and it failed its check on films. For about 55 bulk oxide glasses at room temperature, it gave a median 0.8 of the measured value, and 0.65 to 1.1 for eight in ten. About a quarter of those were measured as diffusivities, which we multiplied by our own heat capacities. For 19 oxide and nitride films the median was 0.8 too, but that range was 0.5 to 1.6, and it predicted the changes between one laboratory's films no better than assuming none. In–Zn and In–Ga–Zn oxides read 0.45 to 0.75, and no oxide of Hf or Zr could be checked. Other temperatures are nearly unchecked, and the cold values can be much lower still, as Si₃N₄'s was at 100 K.", "numerical_tests": "In tests on three to fourteen oxide cells each, other k-points, a higher cutoff or HSE06 moved the value at 300 K by under 2%. Twice the atoms moved Al₂O₃'s by 2%, and SiO₂'s by −1 ± 8%. VASP's force constants, with our own sum, agreed within 3% in two cells.", "at_300_k_w_per_m_k": 0.893, "its_standard_error_over_the_cells": 0.007, "by_cell_at_300_k_w_per_m_k": {"1": 0.922, "2": 0.873, "3": 0.907, "4": 0.883, "5": 0.889, "6": 0.884}, "thermal_diffusivity_at_300_k_mm2_per_s": 0.372, "by_temperature_w_per_m_k": {"100 K": 0.428, "150 K": 0.603, "200 K": 0.733, "250 K": 0.826, "300 K": 0.893, "400 K": 0.976, "500 K": 1.02, "600 K": 1.05}}, "minimum_thermal_conductivity": {"method": "Cahill and Pohl's formula, for comparison, with the speeds of sound from Voigt's averages of VASP's r²SCAN+rVV10 elastic constants. For those a learned potential proposed how the ions follow a strain.", "known_error": "For about 75 oxides and nitrides, the value at 300 K was a median 1.0 times the measured one, and 0.7 to 1.6 for eight in ten. Such cells' Young's moduli average about a fifth under the measured ones, so the speeds are probably a tenth low.", "longitudinal_and_transverse_speeds_km_per_s": [5.85, 3.09], "at_300_k_w_per_m_k": 1.0, "at_high_temperature_w_per_m_k": 1.2}, "thermodynamics": {"method": "Our harmonic sums over the same r²SCAN+rVV10 modes of our DFT code, at constant volume.", "known_error": "They weren't checked against measurements. They leave out anharmonicity, expansion, the glass transition and the configurational entropy.", "heat_capacity_j_per_g_k": {"100 K": 0.144, "150 K": 0.223, "200 K": 0.285, "250 K": 0.332, "300 K": 0.366, "400 K": 0.41, "500 K": 0.435, "600 K": 0.45}, "vibrational_entropy_at_300_k_j_per_k_and_mole_of_atoms": 18.9, "zero_point_energy_mev_per_atom": 69.7}, "vibrations": {"method": "Our sums over the same harmonic r²SCAN+rVV10 modes and Allen–Feldman diffusivities of our DFT code, with the cells pooled. A participation ratio is 1 where all atoms share a mode's energy equally.", "known_error": "They weren't checked against measurements. In four cells of various glasses, VASP's wavenumbers agreed within about 5 cm⁻¹ (root mean square). So small a cell describes the lowest band poorly, and overstates a localised mode's participation ratio.", "columns": ["per cent of the modes", "their mean diffusivity in mm²/s", "per cent of the conductivity at 300 K", "their mean participation ratio at Γ", "per cent of the infrared intensity at Γ, by the Born charges of every cell"], "by_wavenumber_per_cm": {"0 to 50": [1.1, 1.29, 4.9, 0.19, 0.1], "50 to 100": [6.1, 0.57, 12.4, 0.22, 0.7], "100 to 150": [9.5, 0.437, 14.5, 0.26, 1.4], "150 to 200": [9.5, 0.409, 13.1, 0.32, 2.6], "200 to 250": [8.2, 0.373, 10.0, 0.35, 4.8], "250 to 300": [7.8, 0.316, 7.7, 0.38, 9.0], "300 to 350": [7.2, 0.29, 6.1, 0.37, 14.3], "350 to 400": [7.2, 0.314, 6.3, 0.36, 15.1], "400 to 450": [7.2, 0.331, 6.1, 0.35, 14.2], "450 to 500": [7.3, 0.325, 5.6, 0.33, 12.3], "500 to 550": [6.8, 0.288, 4.3, 0.31, 8.7], "550 to 600": [5.7, 0.277, 3.1, 0.29, 5.6], "600 to 650": [3.7, 0.274, 1.8, 0.27, 3.8], "650 to 700": [4.0, 0.276, 1.8, 0.27, 2.0], "700 to 750": [3.7, 0.261, 1.4, 0.21, 2.1], "750 to 800": [3.0, 0.192, 0.7, 0.15, 1.8], "800 to 850": [1.7, 0.133, 0.3, 0.08, 1.1], "850 to 900": [0.4, 0.025, 0.0, 0.03, 0.2]}}, "dielectric_response": {"method": "Perturbation theory in r²SCAN+rVV10 by our DFT code, on a shifted 2×2×2 mesh, with the ions' part from the harmonic modes at Γ. One soft mode can dominate that part in a cell, so these are medians over every cell.", "known_error": "These weren't themselves checked against measurements. In 356 oxide cells both constants were a median 2% above those of a method in VASP, whose static constant erred by about 25% against measured oxides. That one was 1.6 to 1.8 times too high for five of nine films with much La or Zr, and only 0.4 to 0.6 of the four highest measured constants, those of Nb₂O₅, SrTa₂O₆, LaLuO₃ and a bismuth borate.", "electronic_dielectric_constant": 6.3, "static_dielectric_constant": 26.4, "mean_born_charges_e": {"Al": 2.9, "Hf": 4.79, "N": -3.41, "O": -2.73, "Zr": 5.04}}, "run_times": ["r²SCAN+rVV10 relaxation, perturbation theory with a field and Allen–Feldman sums in our DFT code, 6 runs (98 to 103 atoms): 583 to 696 s each on 16 vCPUs (AMD EPYC)."]}